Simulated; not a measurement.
{"formula": "Ag3SbO4", "space_group": "P4_122", "property": "dielectric response", "method": {"name": "r²SCAN perturbation theory, at 0 K", "program": "dft", "known_error": "In our tests against measurements, in r²SCAN, electronic permittivities over 5, in transition metals' compounds, were typically 16% too high (12 crystals)."}, "notes": ["The indices and the reflectance, at normal incidence, hold well below the gap and above the vibrations, and the polarisability is by Clausius and Mossotti's relation. A single permittivity is a mean over directions, and the single index and the reflectance follow from the mean electronic permittivity. The principal indices are listed lowest first, and the birefringence is their spread.", "Tensors have x along a and y in the plane of a and b, and a Born tensor is that of the atom at its site's listed position, with a row for each direction of the field. An element's sites are numbered in the structure's order.", "The listed frequencies are harmonic, at Γ and transverse, with each degenerate set given once, and a negative one is imaginary. Stability away from Γ wasn't calculated.", "The values leave out spin–orbit coupling.", "The remaining notes are on the crystal's structure and ground state.", "r²SCAN puts Cu's and Ag's filled d levels too high, so such a compound's gap is typically 0.8 to 1.5 eV too narrow, and can close."], "caution": "Some of these results are doubtful; see the notes after them.", "values": {"static_permittivity": null, "electronic_permittivity": 6.06, "ionic_permittivity": null, "refractive_index": 2.46, "principal_refractive_indices": [2.461, 2.461, 2.463], "birefringence": 0.002, "reflectance_below_the_gap": 0.178, "electronic_polarisability_Å3_per_formula_unit": 16.7, "static_permittivity_tensor": null, "electronic_permittivity_tensor": [[6.06, 0, 0], [0, 6.06, 0], [0, 0, 6.07]], "born_charges_e": [{"site": "Ag1", "mean": 1.26, "tensor": [[1.73, 0, -0.01], [0, 0.87, 0], [-0.09, 0, 1.18]]}, {"site": "Ag2", "mean": 1.07, "tensor": [[0.85, 0, -0.49], [0, 0.79, 0], [-0.42, 0, 1.55]]}, {"site": "Ag3", "mean": 1.44, "tensor": [[1.15, 0, 0.06], [0, 1.74, 0], [0.11, 0, 1.41]]}, {"site": "Sb", "mean": 4.71, "tensor": [[4.92, 0, 0.46], [0, 4.63, 0], [0.23, 0, 4.57]]}, {"site": "O1", "mean": -2.03, "tensor": [[-1.89, -0.27, -0.18], [-0.49, -2.36, -0.24], [-0.31, -0.09, -1.85]]}, {"site": "O2", "mean": -2.21, "tensor": [[-1.96, 0.39, -0.15], [0.4, -2.15, 0.19], [-0.3, 0.25, -2.51]]}], "infrared_active_frequencies_cm-1": [-23, 6, 30, 34, 48, 56, 59, 60, 66, 75, 89, 94, 107, 129, 140, 158, 160, 191, 192, 241, 288, 298, 301, 346, 382, 385, 426, 467, 475, 496, 524, 551, 559, 565, 587, 632], "permittivity_that_each_adds": null, "other_optical_frequencies_cm-1": [-16, 30, 41, 49, 56, 56, 64, 72, 82, 85, 88, 129, 141, 169, 183, 226, 259, 285, 291, 298, 330, 348, 363, 411, 433, 461, 506, 506, 543, 576, 585, 602, 624, 627], "highest_polar_longitudinal_frequency_cm-1": 633}, "structure": {"cell": {"a": 7.15, "c": 8.735}, "sites": [["Ag", "4a", 0, 0.1804, 0], ["Ag", "4a", 0, 0.7374, 0], ["Ag", "4b", 0.5, 0.7992, 0], ["Sb", "4b", 0.5, 0.2791, 0], ["O", "8d", 0.0866, 0.3047, 0.7337], ["O", "8d", 0.3042, 0.4842, 0.9799]], "relaxed_in": "r²SCAN", "starting_structure": "a calculated one from the Materials Project"}, "ground_state": {"method": "r²SCAN", "program": "dft", "energy_above_hull_meV_per_atom": 6, "magnetic_order": "none"}, "notes_on_the_results": {"notes": ["The least direct gap is only 0.61 eV in r²SCAN, whose gaps are usually too narrow, so the electronic permittivity and the figures that follow from it may be too large. In our tests r²SCAN's ε∞ was 7% above measurement in GaAs, but 29% in Cu₂O, whose band edge has d states.", "The static permittivity is too unsure to count as a result. A vibration at Γ is imaginary, at 23i cm⁻¹, so in r²SCAN the crystal would distort, unless zero-point motion or heat holds it. The ions' response holds only at a minimum. Moving the atoms along the vibration at 23i cm⁻¹ would lower the space group to P4_1. From the electrons and the real vibrations alone, the static permittivity would be 104 in the plane of a and b and 13.0 along c, with a mean of 73.9.", "The lowest optical vibration's kinetic energy is 91% Ag, and the highest one's 96% O.", "By site, the lowest vibration's kinetic energy is 68% Ag3 and 14% Ag1.", "With so narrow a gap the electronic permittivity can be far off."]}, "run_times": {"this_property": ["r²SCAN DFPT Γ-point phonons, permittivity and Born charges with their ground state (32 atoms, 96 k-points, further k-points of its own for the field's response): 9.0 min on 16 vCPUs (AMD EPYC).", "r²SCAN DFPT Γ-point phonons with their ground state (32 atoms, 360 k-points): 19 min on 16 vCPUs (AMD EPYC).", "Together these used 7.5 vCPU-hours."]}}